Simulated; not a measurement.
{"formula": "La2Zn3Ga5", "space_group": "P-4m2", "property": "plasma frequency and Fermi velocity", "method": {"name": "r²SCAN", "program": "The DFT code and BoltzTraP2 26.3.1", "known_error": "In our tests on 28 metals, its plasma frequencies missed the measured ones by 13% in the median and were mostly too high, most of all in the magnets Fe and FeSn, at 1.7 and 2.6 times the measured."}, "notes": ["BoltzTraP2 interpolated the bands from 1672 irreducible k-points. The sums over the Fermi surface are at 300 K, without spin–orbit coupling. The plasma frequency is Drude's, unscreened. All electrons are taken to have one mean free path λ, which isn't calculated. Correlations that make electrons heavier are left out."], "values": {"plasma_frequency_eV": 3.67, "rms_fermi_velocity_1e5_m_per_s": 6.07, "resistivity_times_mean_free_path_1e-16_ohm_m2": 23.8, "lowest_plasma_frequency_eV": 2.91, "highest_plasma_frequency_eV": 3.99, "resistivity_times_mean_free_path_along_best_axis_1e-16_ohm_m2": 20.8, "resistivity_times_mean_free_path_along_worst_axis_1e-16_ohm_m2": 33.5}, "structure": {"cell": {"a": 4.342, "c": 10.449}, "sites": [["La", "2g", 0, 0.5, 0.2477], ["Zn", "1a", 0, 0, 0], ["Zn", "2g", 0, 0.5, 0.8738], ["Ga", "1b", 0.5, 0.5, 0], ["Ga", "1c", 0.5, 0.5, 0.5], ["Ga", "1d", 0, 0, 0.5], ["Ga", "2g", 0, 0.5, 0.6384]], "relaxed_in": "r²SCAN", "starting_structure": "a calculated one from the Alexandria database"}, "ground_state": {"method": "r²SCAN", "program": "dft", "energy_above_hull_meV_per_atom": 30, "magnetic_order": "none"}, "notes_on_the_results": {"notes": ["The plasma frequency is 3.99 eV in the ab plane and 2.91 along c, with a root mean square of 3.67. On their own k-mesh, these sums have 0.28 states per eV and atom at the Fermi level.", "The resistivity times λ is 20.8 × 10⁻¹⁶ Ω m² in the ab plane and 33.5 along c, with a harmonic mean of 23.8.", "The remaining notes are on the crystal's structure and ground state.", "Another structure of this formula, one from Alexandria in space group Ibam, lies 30 meV per atom below the crystal."]}, "run_times": {"this_property": ["r²SCAN single point with band energies (10 atoms, 256 k-points, bands at 50 k-points): 18 s on 4 vCPUs (AMD EPYC).", "r²SCAN single point with band energies, 8 runs (10 atoms, 256 k-points): from 14 s (bands at 115 k-points) to 69 s (bands at 1,672 k-points) on 16 vCPUs, summing to 4.4 min.", "BoltzTraP2, band interpolation and Boltzmann transport, 5 runs (10 atoms): from 4 s (6 bands, 50 irreducible k-points) to 26 s (6 bands, 1,672 irreducible k-points) on 4 vCPUs (Intel Xeon), summing to 51 s.", "Together these used 76 vCPU-minutes."]}}